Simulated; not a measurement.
{"formula": "C13H16O3", "space_group": "P2_1", "property": "band gap", "method": {"name": "HSE06, without phonons or spin–orbit coupling, but for the values that name the coupling", "program": "dft", "known_error": "In our tests on crystals of molecules or rare-gas atoms, HSE06's gap was 2 to 4.6 eV narrower than our G₀W₀'s and 3.8 narrower than one measured band gap, though 0.3 above one edge of absorption."}, "notes": ["Coordinates of k are in the reciprocal axes of the conventional cell."], "values": {"band_gap_eV": 5.5, "gap_type": "direct", "valence_top_at": "zone-boundary point k = (0.5, 0, −0.5)", "conduction_bottom_at": "zone-boundary point k = (0.5, 0, −0.5)", "least_direct_gap_eV": 5.5, "band_gap_with_spin_orbit_eV": 5.5}, "structure": {"cell": {"a": 8.067, "b": 6.196, "c": 10.927, "beta": 97.07}, "sites": [["C", "2a", 0.0351, 0.0043, 0.4463], ["C", "2a", 0.1188, 0.1884, 0.2589], ["C", "2a", 0.1686, 0.0263, 0.3611], ["C", "2a", 0.1896, 0.8677, 0.9802], ["C", "2a", 0.192, 0.8014, 0.3064], ["C", "2a", 0.2234, 1, 0.8834], ["C", "2a", 0.2641, 0.6655, 0.9963], ["C", "2a", 0.2852, 0.9737, 0.5704], ["C", "2a", 0.3241, 0.0856, 0.4519], ["C", "2a", 0.3302, 0.9314, 0.8002], ["C", "2a", 0.3626, 0.0686, 0.6918], ["C", "2a", 0.3734, 0.5965, 0.915], ["C", "2a", 0.405, 0.7285, 0.8178], ["H", "2a", 0.0011, 0.1387, 0.2065], ["H", "2a", 0.0753, 0.7458, 0.2549], ["H", "2a", 0.1011, 0.3491, 0.2951], ["H", "2a", 0.104, 0.9229, 0.0427], ["H", "2a", 0.1661, 0.1586, 0.8721], ["H", "2a", 0.2147, 0.1957, 0.1965], ["H", "2a", 0.2316, 0.6811, 0.3769], ["H", "2a", 0.238, 0.5619, 0.0717], ["H", "2a", 0.2593, 0.3765, 0.5009], ["H", "2a", 0.2869, 0.8119, 0.2435], ["H", "2a", 0.3164, 0.8024, 0.5667], ["H", "2a", 0.3171, 0.233, 0.7014], ["H", "2a", 0.4375, 0.0158, 0.4237], ["H", "2a", 0.4341, 0.4404, 0.9282], ["H", "2a", 0.489, 0.6739, 0.7538], ["H", "2a", 0.4968, 0.0764, 0.6857], ["O", "2a", 0.1153, 0.4992, 0.583], ["O", "2a", 0.1021, 0.9834, 0.5635], ["O", "2a", 0.3522, 0.309, 0.465]], "relaxed_in": "r²SCAN+rVV10", "starting_structure": "a measured one from the Crystallography Open Database"}, "ground_state": {"method": "r²SCAN+rVV10", "program": "dft", "energy_above_hull_meV_per_atom": 141, "band_gap_eV": 4.68, "magnetic_order": "none"}, "notes_on_the_results": {"notes": ["Spin–orbit coupling doesn't change the gap in r²SCAN on this structure, and so is taken not to change HSE06's.", "The remaining notes are on the crystal's structure and ground state.", "Its volume ends 6% smaller than in the measured structure from which it began. The calculation leaves out thermal and zero-point expansion."]}, "run_times": {"this_property": ["HSE06 single point with band energies (64 atoms, 12 k-points, bands at 6 k-points): 32 s on 16 vCPUs (AMD EPYC).", "r²SCAN single point, 2 runs (64 atoms): 7 s (18 k-points) and 19 s (72 k-points) on 16 vCPUs (AMD EPYC).", "r²SCAN single point with band energies, 2 runs (64 atoms, 18 k-points): 20 s (bands at 35 k-points) and 32 s (bands at 54 k-points) on 16 vCPUs (AMD EPYC).", "r²SCAN+SOC single point with band energies (64 atoms, 18 k-points, with a search for the band edges over many further k-points): 2.3 min on 16 vCPUs (AMD EPYC).", "Together these used 66 vCPU-minutes.", "Of these, the runs added for a study of the band edges with spin–orbit coupling (methods run: r²SCAN, r²SCAN+SOC) used 58 vCPU-minutes.", "A calculation may also rest on runs that weren't added for it."]}}